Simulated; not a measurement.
{"formula": "BaSrCa2Cl8", "space_group": "P2/m", "property": "band gap", "method": {"name": "HSE06, without phonons or spin–orbit coupling, but for the values that name the coupling", "program": "dft"}, "notes": ["Coordinates of k are in the reciprocal axes of the conventional cell."], "caution": "The crystal's structure or ground state is in some doubt; see the notes after the results.", "structure": {"cell": {"a": 6.534, "b": 8.723, "c": 6.458, "beta": 90.99}, "sites": [["Ba", "1a", 0, 0, 0], ["Sr", "1b", 0, 0.5, 0], ["Ca", "2l", 0.5, 0.2546, 0.5], ["Cl", "2m", 0.2726, 0, 0.6222], ["Cl", "2n", 0.2685, 0.5, 0.6422], ["Cl", "4o", 0.2633, 0.2626, 0.152]], "relaxed_in": "r²SCAN+rVV10", "starting_structure": "a calculated one from the Alexandria database"}, "values": {"band_gap_eV": 6.67, "gap_type": "indirect", "valence_top_at": "zone-boundary point k = (0.5, 0, 0)", "conduction_bottom_at": "Γ", "least_direct_gap_eV": 6.7, "least_direct_gap_at": "Γ", "band_gap_with_spin_orbit_eV": 6.67}, "ground_state": {"method": "r²SCAN+rVV10", "program": "dft", "energy_above_hull_meV_per_atom": 77, "band_gap_eV": 5.81, "magnetic_order": "none"}, "notes_on_the_results": {"notes": ["Spin–orbit coupling doesn't change the gap in r²SCAN on this structure, and so is taken not to change HSE06's.", "The remaining notes are on the crystal's structure and ground state.", "The crystal's relaxation moved far from the starting structure."], "on_the_method": {"known_error": "In our tests on 19 halides to which it gave over 6 eV, HSE06 was 2 eV narrower than the measured gap on average."}}, "run_times": {"this_property": ["HSE06 single point with band energies (12 atoms, 16 k-points, bands at 6 k-points): 13 s on 16 vCPUs (Intel Xeon).", "r²SCAN single point, 2 runs (12 atoms): 14 s (36 k-points) and 21 s (96 k-points) on 4 vCPUs (Intel Xeon).", "r²SCAN single point with band energies (12 atoms, 36 k-points, bands at 88 k-points): 26 s on 16 vCPUs (Intel Xeon).", "r²SCAN single point with band energies (12 atoms, 36 k-points, bands at 20 k-points): 22 s on 4 vCPUs (Intel Xeon).", "r²SCAN+SOC single point with band energies (12 atoms, 36 k-points, with a search for the band edges over many further k-points): 26 s on 16 vCPUs (Intel Xeon).", "Together these used 21 vCPU-minutes.", "Of these, the runs added for a study of the band edges with spin–orbit coupling (methods run: r²SCAN, r²SCAN+SOC) used 18 vCPU-minutes.", "A calculation may also rest on runs that weren't added for it."]}}